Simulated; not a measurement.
{"formula": "Ca3Au2Zn4", "space_group": "C2/m", "property": "Bader charges", "method": {"name": "r²SCAN, with Bader's analysis of the density", "program": "our DFT code", "known_error": "In our tests on over 100 crystals, our DFT code's and VASP's mean charges of an element differed by 0.01 e in the median, and by about 0.3 e at most, in perchlorates, where our DFT code's match a calculation with all the electrons."}, "notes": ["Sites are numbered by element in the order of the structure's list, and are given only where an element's atoms differ by 0.05 e or more.", "A Bader charge is not an oxidation state: in a salt it's usually smaller, and in an alloy it also counts how the atoms share the space.", "Our own script averages the atoms' charges, and gives any maximum of the density on a bond between two like atoms of a non-metal or metalloid to those atoms.", "Electrons between the atoms, as in an electride, count as an atom's unless the density has a maximum there.", "The values leave out spin–orbit coupling."], "structure": {"cell": {"a": 10.831, "b": 4.472, "c": 8.575, "beta": 109.53}, "sites": [["Ca", "2a", 0, 0, 0], ["Ca", "4i", 0.327, 0, 0.339], ["Au", "4i", 0.3949, 0, 0.7288], ["Zn", "4i", 0.0447, 0, 0.3824], ["Zn", "4i", 0.2747, 0, 0.947]], "relaxed_in": "r²SCAN", "starting_structure": "a calculated one from the Alexandria database"}, "values": {"mean_charges_e": {"Ca": 1.41, "Au": -1.38, "Zn": -0.37}, "charges_of_unlike_sites_e": {"Zn1": -0.29, "Zn2": -0.44}, "mean_basin_volumes_Å3": {"Ca": 14.2, "Au": 32.2, "Zn": 22.2}}, "ground_state": {"method": "r²SCAN", "program": "our DFT code", "energy_above_hull_meV_per_atom": 30, "magnetic_order": "none"}, "run_times": {"this_property": ["Our DFT code, r²SCAN single point with Bader charges (9 atoms, 480 k-points): 15 s on 16 vCPUs (AMD EPYC)."]}}